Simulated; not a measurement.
{"formula": "CoTi2S4", "space_group": "C2/m", "property": "magnetic moments under pressure", "method": {"name": "r²SCAN, from cells of slightly less and more volume with the shape and atoms relaxed, at 0 K", "program": "dft", "known_error": "In our tests of r²SCAN on three strongly magnetic metals, the net moment's fall with pressure was within 12% of the measured one in two of them, but three times too small in YFe₂, and in 29 crystals whose d ln m/d ln V was 1 or more, another meta-GGA found no magnetic order in half, and typically differed by a factor of two in the rest."}, "notes": ["The remaining notes are on the crystal's structure and ground state.", "Without a U, r²SCAN can turn an insulating sulfide or selenide with moments into a metal, as r²SCAN did GaV₄S₈ in our tests, though most such metals had no gap in HSE06 either.", "r²SCAN can give a metal moments that are too large, or that the real one lacks, and can choose the wrong order."], "structure": {"cell": {"a": 12.762, "b": 3.414, "c": 5.906, "beta": 117.47}, "sites": [["Co", "2a", 0, 0, 0], ["Ti", "4i", 0.254, 0, 0.2432], ["S", "4i", 0.1195, 0, 0.7908], ["S", "4i", 0.375, 0, 0.7107]], "relaxed_in": "r²SCAN", "starting_structure": "a calculated one from the Materials Project"}, "values": {"log_moment_slope_with_log_volume": 1.37, "hydrostatic_bulk_modulus_GPa": 82.3}, "ground_state": {"method": "r²SCAN", "program": "dft", "energy_above_hull_meV_per_atom": 0, "magnetic_order": "antiferromagnetic"}, "notes_on_the_results": {"notes": ["With 2% less and more volume (steps of 0.02 in ln V), and the shape and atoms relaxed, in the same magnetic order, the pressure changes by +1.72 and −1.57 GPa, which is a bulk modulus of 82.3 GPa. Each 1% of volume changes a by 0.32%, b by 0.29% and c by 0.33%, and the angles too.", "The integral of the spin density's size, which is 0.32 μB per atom, changes by −2.78% when squeezed and by +2.70% when stretched, so d ln m/d ln V is 1.37."]}, "run_times": {"this_property": ["r²SCAN relaxation in a fixed cell, 9 runs (14 atoms, 448 k-points, spin-polarised): from 32 s (2 steps) to 80 s (6 steps) on 16 vCPUs (AMD EPYC), summing to 8.7 min."]}}